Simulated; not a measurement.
{"formula": "Sr2Ni2Zn15", "space_group": "R-3m", "property": "orbital make-up of the electronic states", "method": {"name": "r²SCAN, with Löwdin's projections of the states", "program": "our DFT code", "known_error": "In our tests on 61 crystals, our DFT code and VASP agreed within 0.05 eV on a centre and 1 point on a share nine times in ten, but another choice of orbitals often changes a share by 10 to 60% of itself, and typically moves a centre by 0.1 eV, or by 0.3 for an early metal's d and 0.7 for a metal's p."}, "notes": ["Our DFT code projects the states on free atoms' orbitals, made orthogonal by Löwdin's method, and our own script averages over energy, so counts and shares are approximate.", "A shell's centre is the mean energy of the middle 80% of its filled states, over all its element's atoms, and its marks are the means around their 10% and 90% points. Its count includes its share of the bonds, so a formally empty shell has one too.", "In our tests against measurement (in arXiv:1505.05245 and arXiv:2007.11150), r²SCAN put the d states of Zn and Cd 1.6 to 3.2 eV too high.", "Energies are from the Fermi level, and states are counted down to −12 eV, or −17 for Zn 3d. A shell may have gaps between its marks, so its centre is a mean and needn't be a level. Weight in a distant band can pull a mark far out, and the centre too.", "Densities of states are of both spins, and are converged to about 5%, except beside narrow peaks and in dips. Those at the Fermi level are averaged over about 0.1 eV, so beside a steep edge they take in its tail.", "The empty d shell of Sr is projected on for the shares, and not for the counts.", "The d shell of Sr is wide enough to take in part of the neighbours' states, so its weight at the Fermi level can be too high."], "caution": "Some of these results are doubtful; see the notes after them.", "structure": {"cell": {"a": 8.984, "c": 13.02}, "sites": [["Sr", "6c", 0, 0, 0.3395], ["Ni", "6c", 0, 0, 0.0972], ["Zn", "9d", 0.5, 0, 0.5], ["Zn", "18f", 0.2786, 0, 0], ["Zn", "18h", 0.1632, 0.8368, 0.1783]], "relaxed_in": "r²SCAN", "starting_structure": "a calculated one from the Alexandria database"}, "values": {"filled_shells": {"Ni 3d": {"electrons_per_atom": 9.1, "centre_eV": -1.44, "lower_mark_eV": -2.5, "upper_mark_eV": -0.6}, "Zn 3d": {"electrons_per_atom": 10.0, "centre_eV": -7.66, "lower_mark_eV": -8.4, "upper_mark_eV": -7.1}}, "states_at_the_fermi_level_per_eV_per_atom": 0.3, "mean_states_per_eV_per_atom_in_ranges_from_the_fermi_level": {"−1.5 to 0 eV": 0.63, "−0.3 to 0 eV": 0.34, "0 to 0.3 eV": 0.37, "0 to 1.5 eV": 0.28}, "shares_at_the_fermi_level_percent": {"Sr 4d": 23, "Ni 3d": 20, "Zn 3d": 2, "the rest": 55}, "states_at_the_fermi_level_per_eV_per_atom_of_its_element": {"Sr 4d": 0.67, "Ni 3d": 0.57, "Zn 3d": 0.007}}, "ground_state": {"method": "r²SCAN", "program": "our DFT code", "energy_above_hull_meV_per_atom": 71, "magnetic_order": "none"}, "notes_on_the_results": {"notes": ["Within 1.5 eV of the Fermi level the density of states, per eV and atom and averaged over about 0.1 eV, is highest (0.95) at the lower end of that range. Within 1.5 eV of the Fermi level it is lowest (0.19) at +1.25 eV.", "The rest of the states lies in shells that aren't named, such as most elements' outer s, or in no orbital, as between the atoms. At the Fermi level it is so large that the named shells are a poor description. Most metals' empty p shells aren't projected on, so their neighbours' counts and shares take in part of that weight."]}, "run_times": {"this_property": ["Our DFT code, r²SCAN single point with density of states, 2 runs (19 atoms, 6×6×6 k-mesh, 10×10×10 k-mesh for the density of states): 58 to 74 s each on 16 vCPUs (Intel Xeon).", "Of these, the runs added for the analysis of the shells (methods run: r²SCAN) used 20 vCPU-minutes.", "Of these, the runs added for the analysis of the Fermi level (methods run: r²SCAN) used 15 vCPU-minutes.", "A calculation may also rest on runs that weren't added for it."]}}